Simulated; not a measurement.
{"material": "amorphous C₅₀N₂₅Si₂₅ at 3.194 g/cm³", "family": "covalent amorphous films", "design": {"base": "C", "second": "Si", "second_percent": 25, "third": "N", "third_percent": 25, "fourth": null, "fourth_percent": 0, "packing": 103}, "nominal_atomic_percent": {"C": 50.0, "N": 25.0, "Si": 25.0}, "method": "Learned potentials (NEPs) cooled 6 melts of about 96 atoms (starting temperature 4600 to 5000 K) at 10 to 43 K/ps, at the design's density. Of several coolings of each, the amorphous one of lowest energy was annealed by the learned potential PET-MAD. The amorphous ones were 5 from NEP89. r²SCAN+rVV10 then relaxed each glass's atoms at 0 K. Springs hindered gas molecules from forming while it was hot, and where there is Si they also hinder any O from bonding to C or H. The density is an input. So fast a quench leaves far more dangling bonds than a real film has, and the composition may really crystallise or unmix. VASP then calculated the cells in r²SCAN+rVV10 at one k-point, without spin. A cell counts as relaxed if no force is over 0.15 eV/Å. A learned potential proposes how the ions follow a strain or a field, and directions in which it slides are pinned. That can leave one cell's modulus a fifth too high. The moduli are Voigt's averages, an upper bound. Neighbours are counted within 0.4 Å of the sum of their covalent radii but not across four-membered rings, and their means are over the atoms other than hydrogen. The mean bond length averages each kind of bond's median, and leaves out bonds to hydrogen. The formation energy is from the elements' crystals and molecules, whose runs had their own cutoff and k-meshes, with no correction. The electrons' responses are plain r²SCAN's. The spectrum is of independent electrons on a finer mesh, with the empty bands raised by HSE06's shift. The index is at 633 nm, from ε∞ in a finite field, with that spectrum's dispersion. A defect's absorption can pull a cell's index below √ε∞.", "check_against_measurements": {"summary": "Against measurements on deposited films, at their measured densities, this method's mean error, and its root-mean-square error in a change, were: Young's modulus 15% high and 31% (9 cases, and 4 with no value); index 31% high and 76% (10 cases, and 7 with no value); dielectric constant κ 4% low and 23% (13 cases, and 1 with no value). Over amorphous materials of all sorts, they were 1% high and 2% for 50 bond lengths, and 1% high and 13% for 53 coordination numbers. The index did no better than predicting no change. No formation energy or thermal conductivity was compared.", "properties": {"Young's modulus": {"bar": "missed, with an error in a change of 31%, against a bar of 22% and 143% for predicting no change", "least_change_taken_as_resolved": "37%"}, "dielectric constant κ": {"bar": "missed, with an error in a change of 23%, against a bar of 15% and 40% for predicting no change", "least_change_taken_as_resolved": "27%"}, "mean bond length": {"bar": "missed, with an error in a change of 2.7% among films, against a bar of 2% and 22% for predicting no change", "least_change_taken_as_resolved": "4%"}, "mean coordination number": {"bar": "missed, with an error in a change of 13% (15% among films), against a bar of 10% and 69% for predicting no change", "least_change_taken_as_resolved": "17%"}}, "failed": {"refractive index": "an error in a change of 76%, against a bar of 3.5% and 18% for predicting no change"}}, "caution": "Some of these results are doubtful; see the notes after them.", "density_g_per_cm3": {"mean": 3.194, "standard_error": 0.0, "cells": 5}, "youngs_modulus_gpa": {"mean": 369.214, "standard_error": 7.654, "cells": 5}, "mean_coordination": {"mean": 3.496, "standard_error": 0.021, "cells": 5}, "mean_bond_length_angstrom": {"mean": 1.651, "standard_error": 0.007, "cells": 5}, "formation_energy_ev_per_atom": {"mean": -0.097, "standard_error": 0.011, "cells": 5}, "pressure_gpa": {"mean": 12.203, "standard_error": 1.517, "cells": 5}, "reuss_lower_bound_on_youngs_modulus_gpa": 343.419, "neighbours": {"C": {"C": {"number": 2.775, "median_distance_angstrom": 1.477}, "N": {"number": 0.071, "median_distance_angstrom": 1.459}, "Si": {"number": 0.558, "median_distance_angstrom": 1.874}}, "N": {"C": {"number": 0.142, "median_distance_angstrom": 1.459}, "Si": {"number": 2.9, "median_distance_angstrom": 1.723}}, "Si": {"C": {"number": 1.117, "median_distance_angstrom": 1.874}, "N": {"number": 2.9, "median_distance_angstrom": 1.723}, "Si": {"number": 0.117, "median_distance_angstrom": 2.586}}}, "notes_on_the_results": {"known_limit": "A later test found that the cells of amorphous C₅₀N₂₅Si₂₅ at 3.194 g/cm³ (a packing of 103) have partly unmixed. On average, C is 76% of the atoms in a cell's richer half and 19% in the other, where a random mix would give about 58% and 42%. The means over the cells may therefore depend on their size, and needn't be a uniform film's. ", "remarks": ["1 of the 6 melts ended with crystallites or stacked layers, and is left out.", "Cell 2 gave no response to a field. Its ε∞ was very uneven or far too large, as a level in the gap can make it, and is left out.", "Cell 3 gave no response to a field. Its gap in r²SCAN is under 0.25 eV, which is too narrow for a finite field.", "Cell 4 gave no response to a field. The electrons didn't reach self-consistency.", "HSE06's highest filled and lowest empty levels at Γ, which may be a defect's, lie 0.60, 0.43, 0.79 eV apart in the cells. It puts the six levels on each side of the gap 0.64 eV further apart, on average, than r²SCAN does."]}, "run_times": ["melt and quenches on learned NEPs in LAMMPS, and an anneal on PET-MAD-S 1.6, 6 runs (96 atoms): 2,769 to 3,360 s each on 4 vCPUs (Intel Xeon).", "r²SCAN+rVV10 relaxation in VASP, 5 runs (96 atoms): 214 to 599 s each on 16 vCPUs (AMD EPYC, Intel Xeon).", "r²SCAN response to a field in VASP (96 atoms): 1,631 s on 16 vCPUs (AMD EPYC).", "r²SCAN+rVV10 force constants in VASP (96 atoms): 420 s on 16 vCPUs (AMD EPYC).", "r²SCAN+rVV10 elastic constants in VASP, 5 runs (96 atoms): 344 to 931 s each on 16 vCPUs (AMD EPYC, Intel Xeon).", "HSE06 levels in VASP, 3 runs (96 atoms): 81 to 379 s each on 16 vCPUs (AMD EPYC, Intel Xeon).", "r²SCAN optical spectrum in VASP, 3 runs (96 atoms): 154 to 528 s each on 16 vCPUs (AMD EPYC, Intel Xeon).", "r²SCAN response to a field in VASP, with no result, 2 runs: 41 to 1,516 s each on 16 vCPUs (AMD EPYC, Intel Xeon)."]}